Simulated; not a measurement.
{"film": "amorphous In–Ga–Zn oxide (In:Ga:Zn = 2:2:1)", "defect": "one added H", "method": "Plane-wave PAW DFT in VASP 6.6.1, with the potentials In_d, Ga_d_GW, Zn, O and H, at 450 eV, in a periodic amorphous cell of about 72 metal atoms, made self-consistent at the one k-point (¼, ¼, ¼). Each run begins with a rough one in PBEsol, which in a charged cell gives a BRMIX warning, as it starts from neutral atoms. Every run is a single point at a structure that r²SCAN relaxed in our DFT code, in a cell that a learned potential had quenched. A defect's structure is a minimum from a search about one site. It needn't be the lowest there, nor its charge the stable one. The cell has one defect for about 100 O, and a uniform background cancels any charge. Its O are matched to the perfect film's by the least movement, which also names any vacant site, and a distance from the defect is from the nearest of that site and its H. r²SCAN and LAK are meta-GGAs, and HSE06 is a screened hybrid. A shift is a core electron's binding energy, as XPS sees it, less its element's mean in the perfect cell. An initial-state shift has no hole, and is that of the depth of r²SCAN's 1s level, for the metals too. A shift with the hole comes from the cost in total energy of taking an electron from one atom's O 1s, In 3d, Ga 2p or Zn 2p shell and out of the cell, while the valence electrons relax, without spin, and the atoms and the other core electrons are held. That cost less the 1s level's depth is set against its mean over eight O, or two atoms of that metal, drawn at random from the perfect cell, and the difference is added to the initial-state shift. A defect's cell is aligned with the perfect one on the levels of the half of the atoms that lie furthest from the defect. The atoms described are any hydroxyl's O, the nearest metal to any H on metal and, where electrons are trapped, the nearby metal or pair of metals whose spheres gain most s electrons in r²SCAN. Beside an H, those must also match the metals that hold the electrons in our DFT code. If that leaves no O or no metal, the most changed one is added, which is that within 4 Å whose 1s level the defect moves most, up or down. In, Ga and Zn count as bonded to O within 2.65, 2.35 and 2.5 Å, and to H within 2.45, 2.2 and 2.25, and H to O within 1.3.", "film's_making": "The film is modelled by 8 cubic, periodic and stoichiometric cells of 168 atoms, with no surface and no hydrogen of their own. A learned potential cooled each from a melt, at 10 K/ps from 1,900 to 700 K, at no pressure. r²SCAN relaxed the cells to zero pressure, though a cube keeps a shear stress of about 1 GPa, and aged them: it put a vacancy (neutral, and +2) or a proton at each O, or a hydride beside each metal atom, relaxed, undid that and relaxed again, and kept any form that was over 0.04 eV lower with no O–O or metal–metal bond. A wider search can still find lower ones. A sputtered or ALD film isn't made so, and its structure may differ.", "known_errors": "An initial-state shift can have the wrong sign beside a defect: in our first 450 or so defects, r²SCAN's hole added 0.4 to 1.0 eV at a hydroxyl, and took 0.3 to 1.0 eV from a metal with trapped electrons, 0.2 ± 0.1 from a hydride's metal and 0.1 ± 0.2 from an O beside a vacancy. Beside a charged defect that was alone, with no free carriers, the shifts would be roughly 0.2 eV higher for each positive charge and lower for each negative one, which can be 100% of them, and that isn't added. The few drawn atoms leave the zero of the shifts with a hole unsure by about 0.04 eV, or 8% of a shift of 0.5 eV. In five defects' cells, a cutoff of 600 eV or four k-points moved r²SCAN's shifts by at most 0.01 eV, or 2% of their mean size. Between gases, such shifts were within about 5% of those of PySCF with all electrons, though each metal had only two or three gases. No larger cell was tried, and no second code has repeated a film.", "lab_check": "Against hydroxyls' measured O 1s shifts in eight crystalline hydroxides and oxyhydroxides, r²SCAN's were 14% (0.16 eV) off on average, mostly too small, which passes our bar of 25%. LAK's and HSE06's were 12% off. In amorphous InGaZnO₄, ZnGa₂O₄ and ZnAl₂O₄, seven separations of O 1s from a metal's line, less the same in that metal's own oxide, were 92% (0.23 eV) off in r²SCAN, which misses that bar, though the sources themselves scatter by 0.1 to 0.3 eV. The shifts of metal–metal bonds in GaSe and InSe had the right sign and were 33% too small, but are too few for a test. No shift at a vacancy or a hydride was checked.", "series": "XPS shifts: added H atoms in amorphous In–Ga–Zn oxide (In:Ga:Zn = 2:2:1)", "cell": {"name": "cell 6, site 107", "atoms_with_no_defect": "In28 Ga28 Zn14 O98", "side_Å": 13.03, "film's_density_g/cm³": 5.88}, "charge": "−1", "hydrogen_is": "H on metal", "atoms_within_4_Å_of_the_defect_or_described_below,_by_their_numbers_in_this_cell,_xyz_in_Å": "H 168: 0.00 0.00 0.00; Ga 44: 1.34 0.64 -0.93; Zn 67: 0.57 -1.76 0.08; In 14: -1.69 0.31 -1.09; O 104: 2.29 -0.66 0.27; O 102: 0.14 0.34 -2.46; O 81: -1.99 -1.59 -0.04; O 107: 1.54 2.28 -0.04; O 138: -0.67 0.98 2.61; O 156: -0.06 -2.05 2.03; O 127: -1.19 2.32 -1.46; O 109: 1.73 -1.99 -1.84; O 123: -2.94 1.32 0.34; Ga 50: -1.92 -1.98 1.78; O 157: 3.02 0.85 -1.81; Zn 56: 0.24 -0.62 3.63; Ga 35: -2.18 2.99 -0.08; O 87: -2.63 -0.96 -2.50; O 151: 0.26 -3.76 -0.08; Ga 45: 3.19 -1.11 1.82; Ga 29: 2.84 2.30 1.26; Ga 46: -0.09 2.82 2.77; O 73: 1.70 2.28 2.80", "about_this_form": ["This form came from a search for H on metal, which usually isn't the lowest at this charge: in r²SCAN a hydroxyl beside a metal–metal bond is often lower."], "atoms": [{"line": "O 1s of atom 107", "is": "the most changed O within 4 Å", "neighbours_(and_how_many_O_each_metal_has)": "Ga at 1.84 Å (4 O), Ga at 1.87 Å (4 O), Ga at 1.88 Å (4 O)", "from_the_defect_Å": 2.75, "in_the_perfect_film": "Ga at 1.84 Å (4 O), Ga at 1.86 Å (4 O), Ga at 1.89 Å (4 O)", "moved_from_there_Å": 0.16, "initial-state_shift_in_r²SCAN_eV": 0.52, "of_which_the_change_from_the_perfect_film_eV": -0.37, "shift_with_the_hole_eV": {"r²SCAN": 0.81, "LAK": 0.8, "HSE06": 0.83}}, {"line": "Ga 2p of atom 44", "is": "the nearest metal to an H on metal", "neighbours": "O at 1.88, 1.91, 1.97 and 2.00 Å; H at 1.75 Å; nearest metal Zn at 2.71 Å", "from_the_defect_Å": 1.75, "in_the_perfect_film": "O at 1.82, 1.84, 1.85 and 1.86 Å; nearest metal Zn at 2.75 Å", "moved_from_there_Å": 0.31, "initial-state_shift_in_r²SCAN_eV": 0.45, "of_which_the_change_from_the_perfect_film_eV": 0.22, "shift_with_the_hole_eV": {"r²SCAN": 0.27, "LAK": 0.29, "HSE06": 0.26}}], "other_atoms_within_4_Å": {"columns": "the atom (and its neighbours), its distance from the defect in Å, its initial-state shift in r²SCAN, and the change in that from the perfect film, in eV", "rows": ["Zn 67 (4 O and 1 H, was 5 O) 1.85 0.65 0.50", "In 14 (5 O and 1 H, was 5 O) 2.04 -0.03 0.35", "O 104 (InGa2Zn) 2.40 -0.17 -0.09", "O 102 (In3Ga, was InGaZn) 2.49 -0.27 -0.33", "O 81 (InGa2) 2.55 0.11 0.03", "O 138 (Ga2Zn) 2.87 -0.60 -0.06", "O 156 (InGaZn2) 2.88 0.05 0.06", "O 127 (In2Ga) 2.99 -0.62 -0.10", "O 109 (In3Zn) 3.22 -0.32 0.26", "O 123 (In2Ga) 3.24 -0.68 -0.03", "Ga 50 (4 O) 3.28 0.21 0.10", "O 157 (InGa2) 3.63 -0.11 -0.37", "Zn 56 (5 O) 3.69 -0.40 -0.09", "Ga 35 (4 O, was 5 O) 3.70 -0.25 -0.19", "O 87 (In2Ga) 3.76 0.27 -0.01", "O 151 (In3Zn) 3.77 0.26 -0.07", "Ga 45 (5 O) 3.84 0.07 -0.03", "Ga 29 (4 O) 3.86 0.11 0.00", "Ga 46 (5 O) 3.96 -0.05 0.03", "O 73 (InGa2Zn) 4.00 -0.10 -0.01"]}, "initial-state_shifts_in_r²SCAN_of_the_cell's_98_O": {"mean_change_from_the_perfect_film_of_the_13_within_4_Å_eV": -0.08, "greatest_eV": {"here": 0.95, "at_the_same_sites_in_the_perfect_film": 0.91}, "number_over_+0.8_eV": {"here": 1, "at_the_same_sites_in_the_perfect_film": 2}}, "rough_addition_to_the_shifts_beside_the_defect_if_it_were_alone,_with_no_background_or_free_carriers,_as_a_point_charge_in_the_film's_calculated_static_permittivity_eV": -0.21, "mean_seconds_for_one_hole_on_16_vCPUs,_with_the_last_two_starting_from_r²SCAN's_orbitals": {"the start in PBEsol": 260, "r²SCAN": 485, "LAK": 504, "HSE06": 2682}, "run_times": ["r²SCAN ground state, with core levels and field gradients, in VASP, 2 runs (168 to 169 atoms): 688 to 792 s each on 16 vCPUs (Intel Xeon).", "single points with a core hole in r²SCAN, then LAK, then HSE06, in VASP, 2 runs (169 atoms): 3,639 to 4,226 s each on 16 vCPUs (AMD EPYC, Intel Xeon).", "LAK ground state, with core levels and field gradients, in VASP (169 atoms): 942 s on 16 vCPUs (AMD EPYC).", "HSE06 ground state, with core levels and field gradients, in VASP (169 atoms): 4,316 s on 16 vCPUs (AMD EPYC)."]}